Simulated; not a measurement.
{"formula": "CsCaTiBr6", "space_group": "C2", "property": "a calculation that gave no result", "of": {"calculation": "magnetocrystalline anisotropy", "settings": {"functional": "r2SCAN", "self-consistent": false}}, "method": {"name": "magnetocrystalline anisotropy, for the crystal as relaxed in r²SCAN+U+rVV10 (U = 1.4 eV on Ti)", "program": "dft"}, "notes": ["The remaining notes are on the crystal's structure and ground state.", "The crystal's structure is within 0.1 Å of space group P312.", "In our tests on five chlorides and bromides, the gap in r²SCAN with a U was up to 1.5 eV too narrow.", "r²SCAN+U+rVV10 can choose the wrong magnetic order, or give one to a crystal that really has none.", "A U can give moments to a compound with one d electron that really has none, as it does the metal SrVO₃, and VO₂, whose ions really pair.", "With a U, an order of the d orbitals can distort a crystal far more than it really does."], "caution": "The crystal's structure or ground state is in some doubt; see the notes after the results.", "structure": {"cell": {"a": 7.116, "b": 12.206, "c": 7.987, "beta": 90.39}, "sites": [["Cs", "2a", 0, 0, 0], ["Ca", "2b", 0, 0.6682, 0.5], ["Ti", "2b", 0, 0.3324, 0.5], ["Br", "4c", 0.1369, 0.4863, 0.6924], ["Br", "4c", 0.1623, 0.1903, 0.6933], ["Br", "4c", 0.2033, 0.8263, 0.6932]], "relaxed_in": "r²SCAN+U+rVV10 (U = 1.4 eV on Ti)", "starting_structure": "a calculated one from the Alexandria database"}, "ground_state": {"method": "r²SCAN+U+rVV10", "program": "dft", "energy_above_hull_meV_per_atom": 55, "magnetic_order": "ferromagnetic", "kind_of_order_is_decided_in_this_method": false}, "notes_on_the_results": {"notes": ["The anisotropy is not settled, since second variation couldn't be solved, and self-consistent runs alone aren't made for an order of so low a symmetry. The finest k-mesh has 48 points, with a smearing of 0.05 eV.", "The remaining notes are on the crystal's structure and ground state.", "The crystal's relaxation began in space group P312 with 9 atoms in the primitive cell, and didn't keep that symmetry.", "The magnetic order is undecided, since the lowest states are too close to rank with confidence. The spins lie 7.1 Å or more apart and hardly couple, so they would be paramagnetic at all but the lowest temperatures."]}, "run_times": {"this_calculation": ["r²SCAN single point with force-theorem magnetic anisotropy, stopped by an error (9 atoms, 32 k-points, spin-polarised): 44 s on 16 vCPUs (Intel Xeon).", "r²SCAN single point, 2 runs (9 atoms, spin-polarised): 62 s (32 k-points) and 70 s (48 k-points) on 4 vCPUs (Intel Xeon).", "pymatgen, Ewald sums of magnetic dipoles: 1 s on 4 vCPUs (AMD EPYC).", "Together these used 21 vCPU-minutes."]}}